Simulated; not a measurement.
{"formula": "Fe4Al13", "space_group": "C2/m", "property": "sound speeds, the Debye temperature, and rough estimates of the thermal conductivity", "method": {"name": "Christoffel's equation for sound, starting from the crystal as relaxed in vdW-DF-cx", "program": "VASP 6.6.1", "run_in": "vdW-DF-cx", "by_quantity": ["Debye temperature, longitudinal speed of sound, transverse speed of sound: vdW-DF-cx, from the elastic constants"], "in_general": "The elastic constants, from strained cells in the ground state's own method, give the speeds and the Debye temperature. Cahill's model gives the conductivity of a glass, and Slack's formula a rough one for the crystal, with no scattering calculated and the anharmonicity guessed from Poisson's ratio. In our test on 51 measured crystals, with r²SCAN's elastic constants, Slack's was typically off by a factor of 2.6, either way. The ground state's own program gives the stresses. Our own scripts fit the elastic constants to them, and apply the published formulas."}, "caution": "Some of these results are doubtful; see the notes after them.", "values": {"longitudinal_sound_speed_of_a_polycrystal_in_km/s": 7.66, "shear_sound_speed_of_a_polycrystal_in_km/s": 4.46, "Debye_mean_of_the_sound_speeds_in_km/s": 4.94, "highest_sound_speed_in_any_direction_in_km/s": 8.09, "lowest_sound_speed_in_any_direction_in_km/s": 4.08, "acoustic_impedance_of_a_polycrystal_in_MRayl": 30.3, "Debye_temperature_from_the_elastic_constants_in_K": 608, "least_lattice_thermal_conductivity_at_300_K_by_Cahill's_model_in_W/(m_K)": 1.25, "lattice_thermal_conductivity_at_300_K_by_Slack's_formula_in_W/(m_K)": null}, "structure": {"cell": {"a": 15.354, "b": 7.986, "c": 12.369, "beta": 107.68}, "sites": [["Fe", "4i", 0.0979, 0, 0.5148], ["Fe", "4i", 0.0986, 0, 0.8763], ["Fe", "4i", 0.4093, 0, 0.5122], ["Fe", "4i", 0.4149, 0, 0.1171], ["Fe", "8j", 0.1801, 0.2934, 0.2222], ["Al", "2a", 0, 0, 0], ["Al", "4h", 0, 0.2498, 0.5], ["Al", "4i", 0.0215, 0, 0.67], ["Al", "4i", 0.1767, 0, 0.2189], ["Al", "4i", 0.1956, 0, 0.7277], ["Al", "4i", 0.2591, 0, 0.5386], ["Al", "4i", 0.2629, 0, 0.9649], ["Al", "4i", 0.4123, 0, 0.7116], ["Al", "4i", 0.4262, 0, 0.9198], ["Al", "4i", 0.4352, 0, 0.327], ["Al", "8j", 0.0077, 0.2333, 0.17], ["Al", "8j", 0.1319, 0.2114, 0.3902], ["Al", "8j", 0.137, 0.2184, 0.0221], ["Al", "8j", 0.1781, 0.2809, 0.8344], ["Al", "8j", 0.1854, 0.2828, 0.6109]], "relaxed_in": "vdW-DF-cx", "starting_structure": "a calculated one from the Materials Project"}, "notes_on_the_results": {"notes": ["Sound, from the elastic constants by VASP's vdW-DF-cx: in a polycrystal 7.66 km/s lengthwise and 4.46 in shear, from a bulk modulus of 127 GPa, a shear modulus of 78.9 GPa and a density of 3.96 g/cm³. Its acoustic impedance is 30.3 MRayl.", "The three waves' speeds in km/s are 7.87, 4.46 and 4.44 along a; 7.66, 4.46 and 4.08 along b; 8.08, 4.45 and 4.12 along c. Over all directions they range from 4.08 to 8.09.", "Debye temperature: 608 K, from a mean speed of 4.94 km/s, which is over the single crystal's directions and weights the slowest waves most.", "Cahill's model gives 1.25 W/(m K) at 300 K for the conductivity that its lattice would have as a glass, which is roughly the least that it could have.", "In vdW-DF-cx it is a metal, whose electrons carry and scatter heat, so Slack's estimate is left out.", "A strain moves atoms by up to 0.08 Å, so a constant may depend on the strain's size."]}, "run_times": {"this_calculation": ["The learned potential PET-OMat, finite-difference Hessian to precondition DFT's relaxation, 9 runs (51 atoms): 22 to 33 s each on 4 vCPUs (AMD EPYC), summing to 4.0 min.", "VASP, vdW-DF-cx relaxation in a fixed cell for the elastic constants, 9 runs (51 atoms, 245 k-points): from 80 min (3 steps) to 10 h (8 steps) on 32 vCPUs, summing to 41 h.", "VASP, vdW-DF-cx single point for the elastic constants (51 atoms, 245 k-points): 43 min on 32 vCPUs (AMD EPYC).", "Together these used 1335 vCPU-hours."]}}